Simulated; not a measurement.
{"material": "amorphous SiO₂/largely crystalline HfO₂ with an oxide layer of 50% Al and 50% Lu", "family": "dipole layers between amorphous silica and largely crystalline hafnia", "design": {"dopant": "Al", "codopant": "Lu", "share": 50}, "added_cations_1e14_per_cm2": {"Al": 3.63, "Lu": 3.63}, "method": "Learned potentials made this structure. NEP89 quenched the two films, and PET-MAD relaxed them, and then, with every mass set to 25 u, melted the middle of the stack at 5000 K, held it at 3200 K for 4.5 ps, cooled it to 1400 K in 9 ps and then to 100 K, and relaxed it. r²SCAN at 500 eV (PAW, Γ point, dipole correction) then relaxed it for up to 12 steps, towards 0.12 eV/Å. Atoms tagged 0 stayed where the potentials put them, and those tagged 2 moved as one body. The undoped stacks' and crystalline oxides' values were calculated beforehand in the DFT code, with the same PAW files. A threshold shift is the vacuum step of a blank, which is the same stack with a layer of HfO₂, less this stack's.", "check_against_measurements": "This method missed its check: for six elements, differences between mean shifts were 0.32 V off, where 0.25 was allowed and predicting no change gives 0.44. That supports a large change's direction, and not its size. The other quantities are unchecked. Measured with Al alone, in other stacks: +40 mV for each 10¹⁴/cm² (Suarez-Segovia et al., IEEE Electron Device Letters), and +0.12 V for 0.56 nm of its oxide (Zheng et al., IEEE Transactions on Electron Devices, 2022). No measured shift was compared for Lu.", "limits": "There is no silicon channel, gate metal or fixed charge, and the layer was put at the interface by hand. The potentials have no explicit long-range electrostatics. PET-MAD's energies favour large dipoles more than r²SCAN's do, so it probably exaggerates differences between layers. The slab's free faces can set its gap. The melt's height is fixed by an assumed volume for each oxide, which the added thickness mostly repeats.", "note": "This is one small glass. Its step scatters from glass to glass by 0.6 to 1.2 V, depending on the layer, so only the mean of many is a prediction. A state's shares are as the DFT code divides it among the atoms, and another division would give other shares.", "zero_of_the_shifts": "The blank only adds HfO₂ to HfO₂, which should shift nothing, yet its vacuum step lies 0.26 ± 0.05 V from that of the stack with no layer, for an unknown cause. So the zero of these shifts is unsure by about that much, and those from the blank were mostly more negative than the measured ones. This layer's mean shift is negative from the blank and positive from the stack with no layer, so the calculation doesn't show which way it moves a threshold.", "threshold_shift_of_all_cells_V": {"mean": -0.135, "standard_error": 0.084, "cells": 128, "mean_from_the_stack_with_no_layer": 0.13}, "r2SCAN": {"vacuum_step_hafnia_less_silica_eV": -1.099, "slab_gap_eV": 3.981, "highest_filled_state_shares": {"O": 0.9, "Si": 0.0, "Hf": 0.02, "Lu": 0.07, "Al": 0.01}, "lowest_empty_state_shares": {"O": 0.42, "Si": 0.0, "Hf": 0.58, "Lu": 0.0, "Al": 0.0}, "threshold_shift_V": -0.527, "largest_force_left_eV_per_angstrom": 0.102, "dopants": {"Al": {"effective_coordination_number": 3.91, "oxygen_bond_angstrom": 1.777, "share_of_its_oxygens_on_Si": 0.15, "share_of_its_oxygens_on_Hf": 0.69}, "Lu": {"effective_coordination_number": 5.21, "oxygen_bond_angstrom": 2.215, "share_of_its_oxygens_on_Si": 0.38, "share_of_its_oxygens_on_Hf": 0.56}}, "Si_O_Si_bridges": 43, "oxygens_on_one_Si": 11, "O_O_bonds": 0}, "structure_from_the_learned_potentials": {"cell_angstrom": [10.5, 10.5, 29.0], "elements": "O Si O O O O O O O O O O O Si Si Si O O Si Si O O O O Si Si O Si Si O Si O Si O O O O Si O Si Si O O O Si O O O O O Si O O O O O O O Si O Si O Si O O Si Si Si Si O O O O Hf O O O Hf O O O Hf O O Hf O O Hf Hf O O Hf O O O O Hf O O O O Hf Hf O Hf O Hf Hf O Hf O O O Hf O O Hf O O Hf O O O Hf Hf O Hf O O O O Hf Hf O O Hf O O O O O Hf O O Lu O O O O O Lu O Lu Al O Al O Al Lu Al O O O O", "tags": "10011000111011110011001000001110011011000111110101101001111000011100110012112122211122112221111112212122222121121222112122112111221221122111222111111111111111111111", "positions_angstrom": [[7.539, 8.626, 11.877], [8.002, 7.991, 6.147], [7.133, 3.147, 7.518], [8.039, 6.542, 9.633], [1.348, 6.355, 10.85], [8.863, 3.274, 5.61], [6.727, 7.056, 5.761], [1.797, 2.548, 8.597], [10.04, 7.712, 12.263], [4.457, 5.824, 13.296], [3.169, 7.991, 9.96], [3.029, 1.208, 6.683], [9.463, 10.338, 12.263], [6.064, 9.348, 12.08], [9.666, 3.643, 11.71], [2.226, 4.387, 16.762], [7.755, 9.486, 5.486], [6.931, 1.698, 5.262], [4.087, 4.658, 12.189], [4.631, 7.242, 14.077], [6.109, 5.636, 7.894], [7.339, 0.576, 7.622], [10.31, 3.565, 10.22], [2.779, 5.827, 8.499], [5.842, 5.8, 6.306], [6.678, 1.872, 8.389], [9.803, 2.257, 8.066], [6.895, 0.259, 6.063], [4.527, 8.767, 9.534], [1.364, 6.362, 13.583], [0.506, 6.368, 12.246], [10.271, 7.116, 8.278], [10.006, 3.238, 6.748], [1.529, 0.34, 12.782], [2.807, 3.808, 12.576], [5.298, 10.439, 6.065], [6.38, 4.912, 10.277], [6.631, 3.514, 11.022], [10.113, 4.796, 7.194], [2.876, 5.554, 6.899], [8.895, 7.682, 8.937], [6.816, 2.258, 9.962], [8.057, 3.458, 11.81], [5.191, 9.652, 10.739], [9.109, 8.826, 11.583], [10.365, 2.382, 12.523], [8.03, 8.326, 7.732], [3.834, 5.504, 10.812], [1.516, 6.285, 6.314], [5.298, 8.311, 13.041], [0.3, 0.891, 11.962], [4.183, 9.732, 8.231], [5.36, 3.572, 12.038], [0.881, 2.665, 6.098], [4.234, 6.1, 6.176], [9.321, 8.838, 9.991], [1.491, 4.777, 18.396], [3.41, 8.129, 14.745], [2.752, 6.406, 10.025], [3.01, 3.944, 6.706], [10.464, 6.344, 6.855], [6.355, 4.455, 5.491], [4.367, 0.51, 7.269], [10.023, 5.074, 12.314], [0.394, 1.039, 10.331], [6.48, 6.186, 9.334], [2.219, 2.569, 7.017], [7.271, 3.165, 5.906], [0.35, 2.328, 9.32], [5.626, 7.558, 9.425], [9.401, 7.14, 5.848], [5.075, 1.674, 8.171], [7.98, 9.808, 19.478], [9.185, 10.036, 23.311], [0.089, 9.788, 19.741], [6.055, 8.674, 17.866], [5.685, 8.573, 21.917], [9.136, 7.828, 19.413], [2.185, 0.796, 21.731], [2.186, 3.321, 21.919], [7.436, 0.83, 23.686], [7.517, 9.922, 17.204], [7.826, 2.22, 19.889], [7.366, 4.544, 16.514], [7.434, 7.454, 22.207], [3.934, 6.081, 23.678], [8.899, 6.186, 18.471], [2.092, 9.798, 19.699], [2.186, 10.038, 23.312], [3.936, 8.889, 23.738], [9.183, 0.79, 21.728], [4.207, 1.303, 18.272], [6.236, 0.725, 18.367], [9.859, 6.375, 15.877], [4.166, 10.094, 19.577], [7.142, 7.509, 20.122], [7.99, 0.286, 14.047], [3.936, 0.83, 23.682], [2.186, 8.571, 21.92], [6.468, 0.244, 12.784], [5.686, 6.047, 21.726], [2.254, 6.451, 19.362], [3.935, 2.206, 22.211], [9.185, 3.316, 21.922], [5.685, 4.79, 23.307], [7.432, 3.64, 23.737], [3.934, 7.457, 22.209], [7.278, 2.797, 17.972], [7.434, 8.888, 23.734], [6.002, 9.353, 19.782], [3.924, 2.247, 20.085], [0.436, 3.637, 23.737], [8.816, 1.891, 14.774], [5.686, 10.039, 23.311], [9.187, 8.568, 21.919], [0.432, 6.078, 23.687], [9.375, 0.928, 19.626], [4.047, 7.378, 20.164], [9.189, 6.04, 21.726], [2.18, 3.124, 19.538], [2.18, 6.045, 21.728], [3.936, 3.64, 23.737], [5.449, 2.416, 16.715], [10.125, 2.169, 16.194], [0.435, 7.451, 22.212], [0.536, 7.228, 20.096], [5.25, 5.622, 19.705], [8.526, 9.257, 15.192], [0.436, 8.887, 23.738], [7.435, 6.081, 23.678], [8.9, 1.014, 17.541], [2.185, 4.789, 23.31], [7.434, 2.203, 22.212], [6.098, 4.114, 18.793], [3.486, 4.799, 19.974], [0.436, 2.202, 22.211], [5.685, 3.323, 21.916], [5.426, 6.86, 15.445], [0.95, 3.73, 15.891], [0.381, 2.272, 20.104], [5.688, 0.797, 21.73], [9.185, 4.788, 23.311], [0.433, 0.828, 23.682], [9.288, 3.504, 17.543], [2.255, 10.035, 14.648], [4.517, 6.179, 17.91], [2.976, 3.074, 17.673], [3.799, 1.203, 14.374], [2.377, 8.28, 18.375], [0.815, 8.474, 15.423], [4.11, 8.079, 16.912], [1.11, 1.101, 15.502], [5.3, 4.853, 16.385], [4.991, 1.044, 15.607], [3.423, 4.115, 15.554], [1.136, 6.713, 15.259], [4.016, 10.431, 16.666], [8.933, 5.229, 17.028], [2.376, 2.753, 14.281], [9.686, 8.168, 15.959], [6.589, 0.285, 15.529], [2.138, 0.945, 18.673], [9.111, 8.64, 17.539], [2.206, 6.07, 16.477]]}, "structure_after_r2SCAN": {"cell_angstrom": [10.5, 10.5, 29.0], "elements": "O Si O O O O O O O O O O O Si Si Si O O Si Si O O O O Si Si O Si Si O Si O Si O O O O Si O Si Si O O O Si O O O O O Si O O O O O O O Si O Si O Si O O Si Si Si Si O O O O Hf O O O Hf O O O Hf O O Hf O O Hf Hf O O Hf O O O O Hf O O O O Hf Hf O Hf O Hf Hf O Hf O O O Hf O O Hf O O Hf O O O Hf Hf O Hf O O O O Hf Hf O O Hf O O O O O Hf O O Lu O O O O O Lu O Lu Al O Al O Al Lu Al O O O O", "tags": "10011000111011110011001000001110011011000111110101101001111000011100110012112122211122112221111112212122222121121222112122112111221221122111222111111111111111111111", "positions_angstrom": [[7.518, 8.646, 11.876], [8.002, 7.991, 6.147], [7.133, 3.147, 7.518], [8.034, 6.55, 9.635], [1.359, 6.345, 10.854], [8.863, 3.274, 5.61], [6.727, 7.056, 5.761], [1.797, 2.548, 8.597], [10.012, 7.692, 12.237], [4.442, 5.825, 13.259], [3.15, 7.999, 9.945], [3.029, 1.208, 6.683], [9.434, 10.347, 12.219], [6.035, 9.369, 12.027], [9.682, 3.624, 11.706], [2.088, 4.391, 16.684], [7.755, 9.486, 5.486], [6.931, 1.698, 5.262], [4.097, 4.666, 12.14], [4.59, 7.264, 14.01], [6.109, 5.636, 7.894], [7.339, 0.576, 7.622], [10.312, 3.56, 10.213], [2.779, 5.827, 8.499], [5.842, 5.8, 6.306], [6.678, 1.872, 8.389], [9.803, 2.257, 8.066], [6.895, 0.259, 6.063], [4.517, 8.754, 9.512], [1.352, 6.357, 13.576], [0.496, 6.359, 12.238], [10.271, 7.116, 8.278], [10.006, 3.238, 6.748], [1.511, 0.24, 12.689], [2.795, 3.822, 12.458], [5.298, 10.439, 6.065], [6.418, 4.883, 10.259], [6.65, 3.495, 11.02], [10.113, 4.796, 7.194], [2.876, 5.554, 6.899], [8.895, 7.682, 8.937], [6.826, 2.24, 9.96], [8.077, 3.413, 11.81], [5.183, 9.665, 10.682], [9.089, 8.821, 11.57], [10.428, 2.364, 12.503], [8.03, 8.326, 7.732], [3.878, 5.533, 10.773], [1.516, 6.285, 6.314], [5.248, 8.334, 12.971], [0.292, 0.855, 11.916], [4.183, 9.732, 8.231], [5.376, 3.585, 12.032], [0.881, 2.665, 6.098], [4.234, 6.1, 6.176], [9.31, 8.85, 9.979], [1.296, 4.681, 18.305], [3.338, 8.118, 14.662], [2.755, 6.411, 10.018], [3.01, 3.944, 6.706], [10.464, 6.344, 6.855], [6.355, 4.455, 5.491], [4.367, 0.51, 7.269], [10.028, 5.053, 12.314], [0.376, 1.024, 10.293], [6.479, 6.176, 9.338], [2.219, 2.569, 7.017], [7.271, 3.165, 5.906], [0.35, 2.326, 9.312], [5.612, 7.54, 9.423], [9.401, 7.14, 5.848], [5.075, 1.674, 8.171], [7.85, 9.823, 19.339], [9.073, 9.994, 23.151], [-0.014, 9.782, 19.584], [5.96, 8.711, 17.737], [5.573, 8.53, 21.757], [9.032, 7.825, 19.267], [2.073, 0.753, 21.571], [2.074, 3.278, 21.759], [7.324, 0.787, 23.526], [7.403, 9.947, 17.068], [7.714, 2.225, 19.743], [7.271, 4.572, 16.345], [7.322, 7.412, 22.047], [3.822, 6.038, 23.518], [8.803, 6.195, 18.318], [1.985, 9.817, 19.554], [2.074, 9.995, 23.152], [3.824, 8.846, 23.578], [9.071, 0.747, 21.568], [4.11, 1.338, 18.115], [6.141, 0.787, 18.188], [9.764, 6.413, 15.749], [4.07, 10.098, 19.379], [7.034, 7.501, 19.971], [7.915, 0.341, 13.943], [3.824, 0.788, 23.522], [2.074, 8.528, 21.76], [6.406, 0.296, 12.677], [5.574, 6.004, 21.566], [2.13, 6.451, 19.073], [3.823, 2.163, 22.052], [9.073, 3.273, 21.762], [5.573, 4.747, 23.148], [7.32, 3.597, 23.577], [3.822, 7.414, 22.049], [7.174, 2.817, 17.829], [7.322, 8.846, 23.574], [5.891, 9.351, 19.673], [3.825, 2.239, 19.938], [0.324, 3.594, 23.577], [8.703, 1.965, 14.649], [5.574, 9.996, 23.151], [9.075, 8.525, 21.759], [0.32, 6.036, 23.527], [9.252, 0.912, 19.478], [3.923, 7.375, 20.004], [9.077, 5.997, 21.566], [2.052, 3.098, 19.417], [2.068, 6.002, 21.568], [3.824, 3.597, 23.577], [5.338, 2.466, 16.528], [10.01, 2.191, 16.072], [0.323, 7.408, 22.052], [0.446, 7.211, 19.909], [5.109, 5.618, 19.554], [8.466, 9.312, 15.059], [0.324, 8.844, 23.579], [7.323, 6.038, 23.518], [8.805, 1.021, 17.4], [2.073, 4.746, 23.15], [7.322, 2.16, 22.052], [5.953, 4.132, 18.594], [3.351, 4.806, 19.79], [0.324, 2.16, 22.051], [5.573, 3.28, 21.757], [5.391, 6.912, 15.373], [0.818, 3.766, 15.783], [0.259, 2.24, 19.962], [5.576, 0.754, 21.57], [9.073, 4.745, 23.151], [0.321, 0.785, 23.523], [9.165, 3.522, 17.411], [2.214, 10.075, 14.607], [4.394, 6.212, 17.771], [2.894, 3.097, 17.536], [3.693, 1.288, 14.24], [2.281, 8.334, 18.202], [0.741, 8.504, 15.357], [4.056, 8.146, 16.819], [0.994, 1.139, 15.357], [5.199, 4.866, 16.266], [4.906, 1.095, 15.442], [3.251, 4.24, 15.436], [1.056, 6.748, 15.232], [3.904, 10.471, 16.482], [8.828, 5.246, 16.873], [2.244, 2.818, 14.164], [9.59, 8.206, 15.834], [6.491, 0.311, 15.393], [2.035, 0.975, 18.534], [8.992, 8.658, 17.407], [2.022, 6.113, 16.563]]}, "run_times": ["melt and quench of 2 cells with the learned potential PET-MAD, 64 runs (164 atoms): 1,995 to 9,779 s each on 4 vCPUs (AMD EPYC, Intel Xeon).", "r²SCAN relaxation, 128 runs (164 atoms): 112 to 1,323 s each on 16 vCPUs (AMD EPYC, Intel Xeon).", "HSE06 single point, 4 runs (164 atoms): 465 to 847 s each on 16 vCPUs (AMD EPYC, Intel Xeon)."]}